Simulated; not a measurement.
{"formula": "Sr2YbSbBr3", "space_group": "P4/mmm", "property": "Bader charges", "method": {"name": "r²SCAN+rVV10, with Bader's analysis of the density", "program": "our DFT code", "known_error": "In our tests on over 100 crystals, our DFT code's and VASP's mean charges of an element differed by 0.01 e in the median, and by about 0.3 e at most, in perchlorates, where our DFT code's match a calculation with all the electrons."}, "notes": ["A Bader charge is not an oxidation state: in a salt it's usually smaller, and in an alloy it also counts how the atoms share the space.", "Our own script averages the atoms' charges, and gives any maximum of the density on a bond between two like atoms of a non-metal or metalloid to those atoms.", "The values leave out spin–orbit coupling.", "The remaining notes are on the crystal's structure and ground state.", "r²SCAN binds trivalent Yb too weakly, by about 0.6 eV for each Yb atom beyond its usual error, and divalent YbCl₂ by 0.4, in our tests against measurement.", "r²SCAN puts ytterbium's filled 4f states too high, so the real gap may be much wider than r²SCAN's.", "The ground state's two gaps alone don't show whether spin–orbit coupling has inverted the bands.", "With spin–orbit coupling a gap in r²SCAN+rVV10 is usually too narrow, unless the bands are inverted, so it needn't be nearer the real one than the gap without."], "values": {"mean_charges_e": {"Sr": 1.49, "Yb": 1.47, "Sb": -1.94, "Br": -0.84}, "mean_basin_volumes_Å3": {"Sr": 19.8, "Yb": 19.8, "Sb": 52.3, "Br": 43.5}}, "structure": {"cell": {"a": 6.323, "c": 6.17}, "sites": [["Sr", "2e", 0, 0.5, 0.5], ["Yb", "1a", 0, 0, 0], ["Sb", "1b", 0, 0, 0.5], ["Br", "1d", 0.5, 0.5, 0.5], ["Br", "2f", 0, 0.5, 0]], "relaxed_in": "r²SCAN+rVV10", "starting_structure": "a calculated one from the Open Quantum Materials Database"}, "ground_state": {"method": "r²SCAN+rVV10", "program": "our DFT code", "energy_above_hull_meV_per_atom": 73, "magnetic_order": "none"}, "run_times": {"this_property": ["Our DFT code, r²SCAN+rVV10 single point with Bader charges (7 atoms, 150 k-points): 35 s on 4 vCPUs (Intel Xeon)."]}}